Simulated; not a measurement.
{"formula": "Ca4InGa3", "space_group": "Pmm2", "property": "Bader charges", "method": {"name": "r²SCAN, with Bader's analysis of the density", "program": "our DFT code", "known_error": "In our tests on over 100 crystals, our DFT code's and VASP's mean charges of an element differed by 0.01 e in the median, and by about 0.3 e at most, in perchlorates, where our DFT code's match a calculation with all the electrons."}, "notes": ["A Bader charge is not an oxidation state: in a salt it's usually smaller, and in an alloy it also counts how the atoms share the space.", "Our own script averages the atoms' charges, and gives any maximum of the density on a bond between two like atoms of a non-metal or metalloid to those atoms.", "Electrons between the atoms, as in an electride, count as an atom's unless the density has a maximum there."], "values": {"mean_charges_e": {"Ca": 1.34, "In": -1.31, "Ga": -1.35}, "mean_basin_volumes_Å3": {"Ca": 16.1, "In": 40.7, "Ga": 36.6}}, "structure": {"cell": {"a": 4.118, "b": 4.488, "c": 11.626}, "sites": [["Ca", "1a", 0, 0, 0], ["Ca", "1b", 0, 0.5, 0.2817], ["Ca", "1c", 0.5, 0, 0.4859], ["Ca", "1d", 0.5, 0.5, 0.7903], ["In", "1a", 0, 0, 0.7069], ["Ga", "1b", 0, 0.5, 0.5632], ["Ga", "1c", 0.5, 0, 0.2067], ["Ga", "1d", 0.5, 0.5, 0.073]], "relaxed_in": "r²SCAN", "starting_structure": "a calculated one from the Alexandria database"}, "ground_state": {"method": "r²SCAN", "program": "our DFT code", "energy_above_hull_meV_per_atom": 18, "magnetic_order": "none"}, "run_times": {"this_property": ["Our DFT code, r²SCAN single point with Bader charges (8 atoms, 432 k-points): 53 s on 4 vCPUs (AMD EPYC)."]}}